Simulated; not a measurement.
{"formula": "Mn2ScTaO6", "space_group": "P2_1/c", "property": "refractive index and optical absorption", "method": {"name": "r²SCAN+U by independent particles, moved to HSE06's gap, without excitons, local fields, phonons or spin–orbit coupling", "program": "dft", "known_error": "We have no test on magnets, and in our tests on 54 other crystals with direct gaps over 1.2 eV, it missed the refractive index measured below the gap by 3% on average."}, "notes": ["In a magnet one shift for all transitions is crude, and those within an ion's own shell, which colour many such crystals, are missing.", "Spin–orbit coupling, which is left out, narrows the band gap by an estimated 0.07 eV, and may move the onsets by as much.", "The onsets share the error of HSE06's gap. In our tests on 44 magnetic insulators of 3d metals, HSE06 missed the measured gap, mostly an edge of absorption, by 0.7 eV on average, and was usually too wide.", "Coordinates of k are in the reciprocal axes of the conventional cell.", "The remaining notes are on the crystal's structure and ground state.", "In our tests on oxides of divalent Mn or Ni, the gap in r²SCAN with a U was mostly too narrow, by up to 1.8 eV.", "r²SCAN+U can choose the wrong magnetic order, or give one to a crystal that really has none."], "structure": {"cell": {"a": 5.305, "b": 5.488, "c": 9.391, "beta": 124.33}, "sites": [["Mn", "4e", 0.2554, 0.0458, 0.7479], ["Sc", "2a", 0, 0, 0], ["Ta", "2d", 0.5, 0, 0.5], ["O", "4e", 0.1371, 0.0607, 0.2582], ["O", "4e", 0.2489, 0.6792, 0.0603], ["O", "4e", 0.3965, 0.1937, 0.069]], "relaxed_in": "r²SCAN+U (U = 1.7 eV on Mn)", "starting_structure": "a calculated one from the Alexandria database"}, "values": {"refractive_index_at_long_wavelengths": 2.11, "electronic_permittivity": 4.45, "refractive_index_at_589_nm": 2.16, "refractive_index_at_589_nm_by_polarisation": {"at 52° from c": 2.14, "along b": 2.17, "at 17° from a": 2.17}, "birefringence_at_long_wavelengths": 0.033, "birefringence_at_589_nm": 0.036, "abbe_number": 29, "onset_of_direct_absorption_at_1_per_μm_eV": 4.46, "onset_above_band_gap_eV": 0.17, "onset_of_direct_absorption_at_10_per_μm_eV": 4.85, "direct_absorption_at_589_nm_per_μm": 0, "efficiency_of_an_ideal_solar_cell_0.5_μm_thick_by_direct_absorption_percent": 0.0}, "ground_state": {"method": "r²SCAN+U", "program": "dft", "energy_above_hull_meV_per_atom": 25, "magnetic_order": "antiferromagnetic"}, "notes_on_the_results": {"notes": ["Every transition is moved up by 1.05 eV, which makes the least direct gap 4.43 eV, as in HSE06. The band gap in HSE06 is 4.29 eV, and without phonons nothing is absorbed between the two.", "The transition across r²SCAN+U's least direct gap, at the zone-boundary point k = (0.5, 0.5, −0.5), is weak: its Kane energy 2|p|²/m is 0.71 eV, as a mean over polarisations. That is summed over the 2 transitions within about 0.03 eV of the lowest. The first transition at that point whose mean Kane energy is 1 eV or more lies 1.40 eV higher.", "Some polarisation reaches 1 per μm at 4.44 eV, and at 4.61 eV all of them do, a spread of 0.17 eV. The first polarisation lies at 18° from a and the last nearly perpendicular to the ab plane, 82° apart.", "Up to 11 eV, the mean ε₂, smoothed by 0.1 eV, has peaks of 2.9 at 5.4 eV and 5.6 at 7.2 eV.", "The remaining notes are on the crystal's structure and ground state.", "Another structure of this formula, one from our own calculations in space group R3, lies 23 meV per atom below the crystal."]}, "run_times": {"this_property": ["HSE06 single point with band energies (20 atoms, 24 k-points, bands at 6 k-points, spin-polarised): 31 s on 16 vCPUs (AMD EPYC).", "r²SCAN+U single point with independent-particle optics (20 atoms, 200 k-points, 100-point k-mesh for the optics, 183 bands, k·p interpolation between the k-points, spin-polarised): 1.8 min on 16 vCPUs (AMD EPYC).", "r²SCAN+U single point with independent-particle optics (20 atoms, 200 k-points, 1 k-point for the optics, 70 empty bands, spin-polarised): 67 s on 16 vCPUs (AMD EPYC).", "Together these used 54 vCPU-minutes."]}}